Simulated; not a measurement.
{"formula": "Fe(BC4N4)2·2H2O", "space_group": "I-42d", "property": "relaxed structure and formation energy", "method": {"name": "r²SCAN+rVV10", "program": "dft", "known_error": "On molecular and organic crystals with hydrogen in our tests, none with a Hubbard U, it put 14 formation energies 0.1 eV per atom below their measured enthalpies, and made volumes 5% too small, on average. Its competing phases and elements may have used any of our builds. Put on one zero, their energies agreed within 0.13 meV per atom in nine of ten, but about one magnetic run in fifty ended in another state."}, "notes": ["A learned potential took the relaxation's first steps, and DFT finished it. No distortion of lower symmetry was looked for, except any that an order of spins or orbitals brings, so the crystal may be unstable against one.", "The hull is built from a list of measured and predicted phases of these elements, in the same method. Most of those were relaxed by a learned potential and then loosely by DFT, which in a few left the potential's cell as it was.", "In our tests the cohesive energies of 22 transition metals missed by 0.4 eV per atom on average, and a compound carries its elements' errors in proportion.", "A label such as C1 counts that element's sites, in the structure's order.", "Our list of phases has no other structure of this formula, so none was compared.", "Without a U, the gap in r²SCAN+rVV10 of a compound with moments on an open d shell can be several times too narrow.", "r²SCAN+rVV10 can choose the wrong magnetic order, or give one to a crystal that really has none."], "caution": "Some of these results are doubtful; see the notes after them.", "structure": {"cell": {"a": 12.153, "c": 9.114}, "sites": [["Fe", "4a", 0, 0, 0], ["B", "8d", 0.2874, 0.25, 0.125], ["C", "16e", 0.1395, 0.1971, 0.5], ["C", "16e", 0.158, 0.7088, 0.3098], ["O", "8c", 0, 0, 0.2244], ["N", "16e", 0.0895, 0.1557, 0.4081], ["N", "16e", 0.0954, 0.6451, 0.2679], ["H", "16e", 0.0317, 0.0575, 0.2872]], "relaxed_in": "r²SCAN+rVV10", "before_relaxation": {"source": "a calculated one from the Open Quantum Materials Database", "space_group": "I-42d", "cell": {"a": 12.019, "c": 9.078}, "sites": [["Fe", "4a", 0, 0, 0], ["B", "8d", 0.2923, 0.25, 0.125], ["C", "16e", 0.1355, 0.196, 0.4998], ["C", "16e", 0.1577, 0.714, 0.3083], ["O", "8c", 0, 0, 0.2246], ["N", "16e", 0.0881, 0.1529, 0.4039], ["N", "16e", 0.0925, 0.6509, 0.2644], ["H", "16e", 0.0328, 0.0588, 0.2887]]}}, "values": {"formation_energy_eV_per_atom": -0.076, "energy_above_hull_meV_per_atom": 470, "cohesive_energy_eV_per_atom": 5.38, "band_gap_eV": 1.23, "gap_is_direct": false, "least_direct_gap_eV": 1.28, "density_g_per_cm3": 1.59, "volume_Å3_per_atom": 13.46, "magnetic_order": "ferromagnetic", "kind_of_order_is_decided_in_this_method": false, "net_moment_μB_per_formula_unit": 4.0, "dimensions_of_bonding": 3, "is_polar": false, "nearest_neighbours_Å": {"O–H": 0.98, "C–N": 1.15, "B–C": 1.58, "Fe–O": 2.04}, "neighbours": {"Fe": "2 O at 2.04 Å and 4 N at 2.12 Å [FeO₂N₄ octahedron, angles 86 to 94°]", "B": "4 C (2 at 1.58 and 2 at 1.59 Å)", "C1 and C2": "1 N at 1.15 Å and 1 B at 1.58 to 1.59 Å (N–C–B 175 to 177°)", "O": "2 H at 0.98 Å (109° apart) and 1 Fe at 2.04 Å", "N1": "1 C at 1.15 Å", "N2": "1 C at 1.15 Å and 1 Fe at 2.12 Å (C–N–Fe 161°)", "H": "1 O at 0.98 Å, facing 1 N at 1.77 Å (O–H···N 177°)"}, "lowest_mixture_of_other_formulas": [{"formula": "C3H6N6", "space_group": "P2_1/c", "share_of_atoms": 0.347, "formation_energy_eV_per_atom": -0.23}, {"formula": "C", "share_of_atoms": 0.251}, {"formula": "BN", "space_group": "P6_3/mmc", "share_of_atoms": 0.128, "formation_energy_eV_per_atom": -1.409, "structure_is_from": "the Materials Project"}, {"formula": "N2", "space_group": "P4_2/mnm", "share_of_atoms": 0.112, "formation_energy_eV_per_atom": -0.047, "structure_is_from": "the Materials Project"}, {"formula": "Fe3O4", "space_group": "Fd-3m", "share_of_atoms": 0.093, "formation_energy_eV_per_atom": -1.677, "structure_is_from": "the Materials Project"}, {"formula": "NH4B3O5", "space_group": "C2/c", "share_of_atoms": 0.069, "formation_energy_eV_per_atom": -1.793, "structure_is_from": "the Materials Project"}], "energy_above_that_mixture_meV_per_atom": 470}, "notes_on_the_results": {"notes": ["The lowest orders that were compared lie within 1 meV per magnetic atom of each other, so in this method the crystal would order only below about 10 K, if at all, unless other pairs of spins couple more strongly.", "The formation energy is relative to ferromagnetic bcc Fe, α-rhombohedral B, graphite, O₂ molecules, N₂ molecules and H₂ molecules.", "The magnetic order is undecided, since the lowest states are too close to rank with confidence.", "The band gap is indirect, from Γ to a point near k = (0, 0, 0.69). Both edges of the gap belong to the minority spin. The least direct gap within one spin lies at a point near k = (0, 0, 0.35). Here k is in the reciprocal axes of the conventional cell."]}, "run_times": {"relaxation_and_ground_state": ["The learned potential PET-OMat, first guess at the structure, which DFT may not use (50 atoms): 15 s on 4 vCPUs (AMD EPYC).", "r²SCAN+rVV10 single point, 12 runs: from 14 s (50 atoms, 3×3×3 k-mesh, spin-polarised, light settings) to 80 s (100 atoms, 32 k-points, spin-polarised) on 16 vCPUs, summing to 4.7 min.", "r²SCAN+rVV10 relaxation, 2 runs (50 atoms, 3×3×3 k-mesh): 36 s (9 steps) and 63 s (spin-polarised, 8 steps) on 16 vCPUs (AMD EPYC).", "r²SCAN+rVV10 single point with band energies, 2 runs (50 atoms, 4×4×4 k-mesh, spin-polarised): 45 s (bands at 26 k-points) and 45 s (bands at 15 k-points) on 16 vCPUs.", "Together these used 2.1 vCPU-hours."]}}